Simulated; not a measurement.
{"formula": "LaRu2Ga2C", "space_group": "P4/mmm", "property": "plasma frequency and Fermi velocity", "method": {"name": "r²SCAN", "program": "The DFT code and BoltzTraP2 26.3.1", "known_error": "In our tests on 28 metals, its plasma frequencies missed the measured ones by 13% in the median and were mostly too high, most of all in the magnets Fe and FeSn, at 1.7 and 2.6 times the measured."}, "notes": ["BoltzTraP2 interpolated the bands from 486 irreducible k-points. The sums over the Fermi surface are at 300 K, without spin–orbit coupling. The plasma frequency is Drude's, unscreened. All electrons are taken to have one mean free path λ, which isn't calculated. Correlations that make electrons heavier are left out."], "values": {"plasma_frequency_eV": 3.8, "rms_fermi_velocity_1e5_m_per_s": 3.75, "resistivity_times_mean_free_path_1e-16_ohm_m2": 13.9, "lowest_plasma_frequency_eV": 3.7, "highest_plasma_frequency_eV": 3.98, "resistivity_times_mean_free_path_along_best_axis_1e-16_ohm_m2": 13.7, "resistivity_times_mean_free_path_along_worst_axis_1e-16_ohm_m2": 14.5}, "structure": {"cell": {"a": 4.117, "c": 5.69}, "sites": [["La", "1a", 0, 0, 0], ["Ru", "2e", 0, 0.5, 0.5], ["Ga", "2h", 0.5, 0.5, 0.2267], ["C", "1b", 0, 0, 0.5]], "relaxed_in": "r²SCAN", "starting_structure": "a calculated one, made by putting other elements into a structure from the Materials Project or the Crystallography Open Database and relaxing it with the learned potential PET-OMat"}, "ground_state": {"method": "r²SCAN", "program": "dft", "energy_above_hull_meV_per_atom": 0, "magnetic_order": "none"}, "notes_on_the_results": {"notes": ["The plasma frequency is 3.70 eV in the ab plane and 3.98 along c, with a root mean square of 3.80. On their own k-mesh, these sums have 0.63 states per eV and atom at the Fermi level.", "The resistivity times λ is 13.7 × 10⁻¹⁶ Ω m² in the ab plane and 14.5 along c, with a harmonic mean of 13.9."]}, "run_times": {"this_property": ["r²SCAN single point with band energies, 4 runs (6 atoms, 490 k-points): from 11 s (bands at 84 k-points) to 21 s (bands at 320 k-points) on 4 vCPUs (AMD EPYC), summing to 64 s.", "r²SCAN single point with band energies (6 atoms, 490 k-points, bands at 486 k-points): 11 s on 16 vCPUs (AMD EPYC).", "BoltzTraP2, band interpolation and Boltzmann transport, 3 runs (6 atoms, 3 bands): from 4 s (84 irreducible k-points) to 6 s (486 irreducible k-points) on 4 vCPUs (AMD EPYC), summing to 14 s.", "Together these used 8.1 vCPU-minutes."]}}